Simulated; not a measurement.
{"material": "Fd-3m YIr₂(111) on P-31c Ti₃O(0001)", "family": "joints between two conductors", "design": {"substrate": "Ti3O", "film": "YIr2", "fit": 1}, "method": "One abrupt interface between two stoichiometric slabs in vacuum, at 0 K, with the film strained to the substrate. Indices are on the axes of each space group's standard setting. Each crystal was relaxed beforehand in r²SCAN+rVV10 in VASP. The learned potential PET-MAD ranked its faces and endings, and with D3 chose the arrangement, and but for magnetic metals and some other magnets set the film's thinning and inner displacements and each slab's far face, which DFT holds as they are. r²SCAN+rVV10 in our DFT code (PAW, 480 eV, dipole correction) relaxed up to 6 Å on each side of the interface, and the same atoms of each slab alone, for up to three pairs of endings. The values are those of the pair with the highest work of separation less the cost of its two cuts, which is the potential's less what the bare slabs gain in DFT.", "check_against_measurements": {"summary": "The works were compared with published values for 30 pairs. The 6 pairs of solid elements, whose values rest on estimated surface energies, were 0.27 J/m² off (root mean square), but the 24 of a metal on a carbide, nitride or boride, mostly measured as liquid drops and then raised by 28% (the median by which the solid metals' calculated surface energies exceed their liquids' measured surface tensions), were 1.3 J/m² too high on average, and their differences hardly beat predicting none (1.15 against 1.26 J/m²). The work functions of 41 faces, nearly all of elements, were 0.31 eV off, and 0.11 eV too low on average. Works between other compounds, and the distance, are unchecked. About a fifth of the library was added after this comparison: most of its magnets, ordered alloys and semimetals, every crystal of over 24 atoms, and those with Pr, Nd or a noble gas.", "properties": {"work of separation": {"bar": "missed, with an error in a change of 1.18 J/m², against a bar of 0.45 and 1.44 for predicting no change", "least_change_taken_as_resolved": "1.45 J/m²"}, "contact potential": {"bar": "missed, with an error in a change of 0.41 eV, against a bar of 0.30 and 0.82 for predicting no change", "least_change_taken_as_resolved": "0.45 eV"}}}, "warnings": ["Nothing tests how far the two crystals would react in time, or whether this interface could be grown. Other faces, endings or oxygen contents can give very different values."], "substrate": {"formula": "Ti3O", "space_group": "P-31c", "lattice_lengths_A": [5.127, 5.127, 9.462], "face": "(0001)", "cells_in_the_ending": 1, "outer_planes_before_relaxing": "Ti₃, Ti₃ at 2.2 Å", "on_the_relaxed_bare_face": "each element's outermost atom lies at a depth of 0.0 Å for Ti and 3.4 Å for O", "bare_work_function_eV": 4.68}, "film": {"formula": "YIr2", "space_group": "Fd-3m", "lattice_lengths_A": [7.514, 7.514, 7.514], "face": "(111)", "cells_in_the_ending": 1, "outer_planes_before_relaxing": "Ir, Y at 0.5 Å, Ir₃ at 2.2 Å", "on_the_relaxed_bare_face": "each element's outermost atom lies at a depth of 0.0 Å for Ir and 0.4 Å for Y", "note": "The lattice lengths are the unstrained crystal's, and the bare levels the strained film's.", "bare_work_function_eV": 3.65}, "fit": "1 cell of YIr₂(111) on 1 of Ti₃O(0001), with [1-10] along [11-20], in 22.8 Å² and 42 atoms; the film is strained by −3.5% and −3.5% in the plane and +3.2% along its normal", "values": {"work_of_separation_J_per_m2": 4.34, "shortest_distance_across_A": 2.54, "contact_potential_eV": -1.04}, "standard_errors": {}, "definitions": {"work_of_separation_J_per_m2": "The energy to part the interface into two relaxed slabs, with the film still strained.", "shortest_distance_across_A": "The shortest distance between an atom of the substrate and one of the film.", "contact_potential_eV": "The film's work function less the substrate's, on the bare faces that join."}, "search": ["the learned potential PET-MAD, with D3's dispersion, relaxed 126 placings of 9 pairs of endings, and has a work of separation of 4.64 J/m² for this one", "Ti₃O ends, before relaxing and in one cell of its face, in Ti₃, Ti₃ at 2.2 Å", "YIr₂ ends, before relaxing and in one cell of its face, in Ir, Y at 0.5 Å, Ir₃ at 2.2 Å"], "other_endings": ["in the same DFT with YIr₂ ending in Y, Ir at 0.5 Å, Y at 1.1 Å, Ir₃ at 2.7 Å, which ranks 0.83 J/m² behind: contact potential −1.04 eV and work of separation 3.73 J/m², with a bare work function of 3.65 eV for YIr₂ and Ir–Ti nearest across (its joined cell's furthest atom, of Ir, moved 0.32 Å)", "in the same DFT with Ti₃O ending in O, Ti₃ at 1.3 Å (the cut goes through a plane of O₂, and leaves it partly filled, with O), which ranks 0.92 J/m² behind: contact potential −0.45 eV and work of separation 3.28 J/m², with a bare work function of 4.10 eV for Ti₃O and Ir–O nearest across (its joined cell's furthest atom, of O, moved 0.24 Å)"], "bonding": "shortest distance across 2.54 Å (Ir–Ti, the film's atom first); contacts within 1.17 times their covalent radii and 0.7 Å of both atoms' shortest: Ir–Ti 13.2 per nm² at 2.54–2.58 Å, Y–Ti 13.2 per nm² at 3.19–3.23 Å", "structure": {"cell_A": [[5.127, 0.0, 0.0], [-2.563, 4.44, 0.0], [0.0, 0.0, 40.96]], "symbols": "O O Ti Ti Ti Ti Ti Ti O O Ti Ti Ti Ti Ti Ti O O Ti Ti Ti Ti Ti Ti Y Ir Ir Ir Y Ir Y Ir Ir Ir Y Ir Y Ir Ir Ir Y Ir", "substrate_atoms": 24, "positions_from_the_learned_potential_A": [[2.56, 4.44, 6.82], [2.56, 1.48, 6.82], [3.34, 2.96, 7.76], [3.45, 0.07, 7.76], [0.89, 1.42, 7.76], [-0.83, 1.48, 10.03], [-0.87, 4.42, 10.02], [1.7, 2.98, 10.02], [2.56, 4.44, 11.26], [0.0, 2.96, 11.26], [0.83, 1.48, 12.52], [0.87, 4.41, 12.52], [-1.69, 2.98, 12.52], [1.74, 2.96, 14.73], [1.69, 0.03, 14.73], [4.25, 1.45, 14.73], [5.12, 0.0, 15.98], [2.56, 1.48, 15.98], [3.4, 2.96, 17.22], [3.43, 0.03, 17.22], [0.87, 1.46, 17.22], [4.28, 1.47, 19.46], [1.67, 0.01, 19.47], [1.71, 3.0, 19.47], [-0.02, 2.96, 34.14], [1.24, 0.74, 32.68], [2.55, 2.98, 32.69], [3.84, 0.73, 32.64], [-0.02, 2.97, 30.94], [2.53, 1.5, 30.47], [5.1, 0.01, 29.85], [3.82, 2.24, 28.23], [2.54, 0.01, 28.23], [1.25, 2.23, 28.19], [5.1, 0.01, 26.54], [-0.03, 2.98, 25.99], [2.54, 1.49, 25.44], [1.27, 3.71, 23.79], [-0.03, 1.49, 23.79], [-1.29, 3.72, 23.74], [2.55, 1.49, 22.16], [5.11, 0.01, 21.37]], "relaxed_positions_A": [[2.56, 4.44, 6.82], [2.56, 1.48, 6.82], [3.34, 2.96, 7.76], [3.45, 0.07, 7.76], [0.89, 1.42, 7.76], [-0.83, 1.48, 10.03], [-0.87, 4.42, 10.02], [1.7, 2.98, 10.02], [2.56, 4.44, 11.26], [0.0, 2.96, 11.26], [0.83, 1.48, 12.52], [0.87, 4.41, 12.52], [-1.69, 2.98, 12.52], [1.74, 2.96, 14.73], [1.7, 0.03, 14.73], [4.26, 1.46, 14.73], [5.13, -0.0, 15.98], [2.57, 1.48, 15.98], [3.39, 2.96, 17.24], [3.44, 0.03, 17.24], [0.88, 1.45, 17.24], [4.29, 1.46, 19.47], [1.7, 0.01, 19.47], [1.74, 2.98, 19.47], [0.02, 2.99, 34.15], [1.28, 0.76, 32.68], [2.59, 3.01, 32.7], [3.88, 0.75, 32.65], [0.01, 2.99, 30.95], [2.57, 1.52, 30.48], [5.13, 0.04, 29.86], [3.85, 2.26, 28.24], [2.57, 0.04, 28.24], [1.29, 2.25, 28.2], [5.11, 0.02, 26.56], [-0.01, 3.0, 26.01], [2.54, 1.49, 25.43], [1.23, 3.66, 23.64], [-0.06, 1.45, 23.89], [-1.31, 3.72, 23.81], [2.53, 1.48, 22.18], [5.1, 0.0, 21.39]], "largest_force_eV_per_A": 0.024}, "run_times": ["structure search with the learned potential PET-MAD and D3 (42 atoms): 167 s on 16 vCPUs (AMD EPYC).", "r²SCAN+rVV10 relaxation of a slab in our DFT code, 3 runs (18 to 42 atoms): 215 to 777 s each on 16 vCPUs (Intel Xeon).", "r²SCAN+rVV10 single point of a slab in our DFT code, 3 runs (18 to 42 atoms): 175 to 708 s each on 16 vCPUs (Intel Xeon).", "r²SCAN+rVV10 relaxation of a slab in our DFT code, 4 runs (18 to 42 atoms): 33 to 318 s each on 16 vCPUs (AMD EPYC, Intel Xeon).", "r²SCAN+rVV10 single point of a slab in our DFT code, 4 runs (18 to 42 atoms): 30 to 138 s each on 16 vCPUs (AMD EPYC, Intel Xeon)."]}